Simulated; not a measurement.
{"formula": "Y2CoPt4Ga3", "space_group": "P-4m2", "property": "altermagnetism and spin splitting", "method": {"name": "r²SCAN", "program": "dft", "known_error": "Its classing of a given order agreed with a second analysis for all 137 antiferromagnets in our tests, so it is as sure as the calculated order and structure."}, "notes": ["The values leave out spin–orbit coupling.", "The remaining notes are on the crystal's structure and ground state.", "r²SCAN puts the magnetic metals Cr, Fe and Co too low in energy beside many of their compounds, so one that has been made can seem unstable, most of all where that element is among its competing phases.", "r²SCAN can give a metal moments that are too large, or that the real one lacks, and can choose the wrong order."], "caution": "The crystal's structure or ground state is in some doubt; see the notes after the results.", "values": {"is_altermagnet": false, "largest_spin_moment_within_a_sphere_μB": 1.99}, "structure": {"cell": {"a": 4.077, "c": 10.806}, "sites": [["Y", "2g", 0, 0.5, 0.2446], ["Co", "1a", 0, 0, 0], ["Pt", "1c", 0.5, 0.5, 0.5], ["Pt", "1d", 0, 0, 0.5], ["Pt", "2g", 0, 0.5, 0.8619], ["Ga", "1b", 0.5, 0.5, 0], ["Ga", "2g", 0, 0.5, 0.6358]], "relaxed_in": "r²SCAN", "starting_structure": "a calculated one from the Alexandria database"}, "ground_state": {"method": "r²SCAN", "program": "dft", "energy_above_hull_meV_per_atom": 72, "magnetic_order": "antiferromagnetic", "kind_of_order_is_decided_in_this_method": false}, "notes_on_the_results": {"notes": ["In the calculated order, spins are parallel out to 9.12 Å, and opposed in all of the Co–Co pairs at 10.81 Å and in none at 11.53 Å. The real crystal's pattern can be another.", "It isn't an altermagnet, since a translation takes one spin's atoms to the other's, which makes the two spins' bands the same at every k-point. None of the orders that were searched is one.", "The remaining notes are on the crystal's structure and ground state.", "The magnetic order is undecided, since the lowest states are too close to rank with confidence."]}}